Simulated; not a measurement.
{"formula": "Cu3SiSeS3", "space_group": "Cm", "property": "relaxed structure and formation energy", "method": {"name": "r²SCAN", "program": "dft", "known_error": "On compounds other than oxides and halides in our tests, it missed measured formation enthalpies by 0.06 eV per atom and volumes by 1.6% on average. Its competing phases and elements may have used one too. Put on one zero, their energies agreed within 0.13 meV per atom in nine of ten, but about one magnetic run in fifty ended in another state."}, "notes": ["A learned potential took the relaxation's first steps, and DFT finished it. No distortion of lower symmetry was looked for, except any that an order of spins or orbitals brings, so the crystal may be unstable against one.", "The hull is built from a list of measured and predicted phases of these elements, in the same method. Most of those were relaxed by a learned potential and then loosely by DFT, which in a few left the potential's cell as it was.", "In our tests the cohesive energies of 22 transition metals missed by 0.4 eV per atom on average, and a compound carries its elements' errors in proportion.", "The states at the Fermi level are averaged over about 0.1 eV.", "A label such as Cu1 counts that element's sites, in the structure's order.", "The formation energy is relative to fcc Cu, diamond Si, trigonal Se and orthorhombic S₈.", "Our list of phases has no other structure of this formula, so none was compared."], "values": {"formation_energy_eV_per_atom": -0.489, "energy_above_hull_meV_per_atom": 4, "cohesive_energy_eV_per_atom": 3.96, "band_gap_eV": 0.0, "states_at_fermi_level_per_eV_per_atom": 0.78, "unenhanced_sommerfeld_coefficient_mJ_per_K2_per_mol_of_atoms": 1.84, "density_g_per_cm3": 4.51, "volume_Å3_per_atom": 18.13, "magnetic_order": "none", "dimensions_of_bonding": 3, "is_polar": true, "nearest_neighbours_Å": {"Si–S": 2.16, "Cu–S": 2.26, "Si–Se": 2.3}, "neighbours": {"Cu1": "3 S at 2.29 Å and 1 Se at 2.41 Å [CuS₃Se tetrahedron, angles 106 to 115°]", "Cu2": "3 S (1 at 2.26, 1 at 2.27 and 1 at 2.28 Å) and 1 Se at 2.39 Å [CuS₃Se tetrahedron, angles 105 to 114°]", "Si": "3 S at 2.16 Å and 1 Se at 2.30 Å [SiS₃Se tetrahedron]", "Se": "1 Si at 2.30 Å and 3 Cu (2 at 2.39 and 1 at 2.41 Å)", "S1": "1 Si at 2.16 Å and 3 Cu (2 at 2.26 and 1 at 2.29 Å)", "S2": "1 Si at 2.16 Å and 3 Cu (1 at 2.27, 1 at 2.28 and 1 at 2.29 Å)"}, "shortest_distances_of_other_pairs_Å": {"Cu–Cu": 3.46, "Cu–Si": 3.62}, "lowest_mixture_of_other_formulas": [{"formula": "Cu3SiS4", "space_group": "I-42m", "share_of_atoms": 0.75, "formation_energy_eV_per_atom": -0.536, "structure_is_from": "Alexandria"}, {"formula": "Cu3SiSe4", "space_group": "I-42m", "share_of_atoms": 0.25, "formation_energy_eV_per_atom": -0.36, "structure_is_from": "OQMD"}], "energy_above_that_mixture_meV_per_atom": 4}, "structure": {"cell": {"a": 7.477, "b": 7.376, "c": 6.444, "beta": 125.28}, "sites": [["Cu", "2a", 0, 0, 0], ["Cu", "4b", 0.0036, 0.2653, 0.523], ["Si", "2a", 0.4891, 0, 0.007], ["Se", "2a", 0.8652, 0, 0.2612], ["S", "2a", 0.3746, 0, 0.2472], ["S", "4b", 0.3753, 0.2375, 0.7679]], "relaxed_in": "r²SCAN", "before_relaxation": {"source": "a guess, made by putting other elements into another crystal's structure, and relaxing or resizing it with learned potentials", "space_group": "Cm", "cell": {"a": 7.474, "b": 7.367, "c": 6.447, "beta": 125.17}, "sites": [["Cu", "2a", 0, 0, 0], ["Cu", "4b", 0.0012, 0.2649, 0.5247], ["Si", "2a", 0.4888, 0, 0.0081], ["Se", "2a", 0.8641, 0, 0.26], ["S", "2a", 0.3741, 0, 0.2486], ["S", "4b", 0.3733, 0.2374, 0.7695]]}}, "notes_on_the_results": {"notes": ["Through its 1 Se and 3 S, each Cu shares corners with 8 Cu (Cu–S/Se–Cu 100 to 111°) and 4 Si. Through its 1 Se and 3 S, Si shares corners with 12 Cu.", "The relaxed crystal is itself among the listed phases, one built by analogy with a form of Cu₃GeSeS₃.", "No lower state came from starting with parallel or opposed spins."]}, "run_times": {"relaxation_and_ground_state": ["The learned potential PET-MAD, first guess at the structure, which DFT may not use (8 atoms): 12 s on 4 vCPUs (Intel Xeon).", "r²SCAN single point, 7 runs (8 atoms): from 18 s (245 k-points, light settings) to 60 s (245 k-points, spin-polarised, light settings) on 4 vCPUs (AMD EPYC), summing to 4.1 min.", "r²SCAN single point, 5 runs: from 15 s (8 atoms, 600 k-points) to 24 s (8 atoms, 245 k-points, spin-polarised, light settings) on 16 vCPUs (AMD EPYC), summing to 92 s.", "r²SCAN relaxation (8 atoms, 245 k-points, 5 steps): 14 s on 16 vCPUs (AMD EPYC).", "r²SCAN single point with band energies (8 atoms, 320 k-points, bands at 408 k-points): 22 s on 16 vCPUs (AMD EPYC).", "Together these used 51 vCPU-minutes."]}}